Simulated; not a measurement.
{"formula": "EuC6", "space_group": "P6_3/mmc", "property": "magnetic ground state among collinear orders", "method": {"name": "r²SCAN", "program": "dft", "known_error": "On compounds whose moments are Eu's in our tests, it told rightly whether a magnet has a net moment or is an antiferromagnet in 40 of 65, gave a net moment to 25 of the 51 antiferromagnets, and gave moments to all 6 that have no magnetic order. Its competing phases and elements may have used one too. Put on one zero, their energies agreed within 0.13 meV per atom in nine of ten, but about one magnetic run in fifty ended in another state."}, "notes": ["The moments are spins alone, and a site's is that within a sphere whose radius is about 0.4 of its atom's shortest bond.", "r²SCAN puts Eu's filled 4f levels too high, which narrows the gap of a compound of divalent Eu or closes it, and its volume can be 5% too small.", "r²SCAN can choose the wrong magnetic order in a metal."], "caution": "Some of these results are doubtful; see the notes after them.", "values": {"magnetic_order": "antiferromagnetic", "kind_of_order_is_decided_in_this_method": true, "net_moment_μB_per_formula_unit": 0.0, "site_moments_μB": {"Eu": [6.79, -6.79]}, "list_of_orders": [{"order": "the ground state's order (spins opposed in none of the Eu–Eu pairs at 4.31 Å, half at 5.42 Å and half at 6.93 Å)", "energy_meV_per_magnetic_atom": -5.8}, {"order": "parallel spins", "energy_meV_per_magnetic_atom": 0}, {"order": "spins opposed in none of the Eu–Eu pairs at 4.31 Å, all at 5.42 Å and all at 6.93 Å", "energy_meV_per_magnetic_atom": 9.9}, {"order": "spins opposed in 2/3 of the Eu–Eu pairs at 4.31 Å, 1/3 at 5.42 Å and 2/3 at 6.93 Å", "energy_meV_per_magnetic_atom": 17.2}]}, "structure": {"cell": {"a": 4.316, "c": 9.551}, "sites": [["Eu", "2c", "1/3", "2/3", 0.25], ["C", "12i", 0.3335, 0, 0]], "relaxed_in": "r²SCAN", "starting_structure": "a calculated one from the Materials Project"}, "measured": ["The measured magnetic order is antiferromagnetic, in an incommensurate pattern, by zero-field muon spectroscopy, at low temperature (Lamura et al., Carbon, 2012).", "A real order can be non-collinear, or repeat over a longer distance than any of the few arrangements that are calculated."], "ground_state": {"method": "r²SCAN", "program": "dft", "energy_above_hull_meV_per_atom": 0}, "notes_on_the_results": {"notes": ["By their coarse meshes of k-points, the list's energies can be several meV off.", "Spins are parallel out to 4.32 Å, and opposed in half of the Eu–Eu pairs at 5.39 Å and in half at 6.90 Å. The spins form (001) layers 4.8 Å apart, two up and two down.", "This is the lowest state found from seven collinear starts. The list's distances and energies, per Eu, are from rougher runs with fewer k-points, on the structure relaxed from parallel spins. With the two compared states relaxed and with the full k-points, this state lies 6.6 meV per Eu below parallel spins. The list leaves out further states, from +22 up."]}}